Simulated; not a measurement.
{"formula": "C16H12N2OS", "space_group": "P-1", "property": "electric field gradients and quadrupole couplings", "method": {"name": "r²SCAN+rVV10", "program": "dft", "known_error": "In our tests on 74 crystals, 83 quadrupole couplings of various elements lay typically 10% from the measured ones, and within 25% four times in five, though small ones can be far off."}, "notes": ["The gradients are for atoms at rest. Vzz is the tensor's principal value of largest size. A coupling is the size of eQVzz/h, for the isotope's tabulated quadrupole moment Q (Stone, IAEA, INDC(NDS)-0833, 2021). A site's number counts its element's sites in the structure's order.", "Our tests had no ²H, and no ¹⁴N in a molecule. Where water or a CH₃, NH₃ or NH₄ group turns, a measured coupling is an average, and can be far smaller.", "The remaining notes are on the crystal's structure and ground state.", "In a crystal of molecules, the gap in r²SCAN+rVV10 was typically 35 to 45% narrower than by G₀W₀ in our tests."], "values": {"sites": {"C1": {"Vzz_1e21_V_per_m2": 3.03, "asymmetry": 0.21}, "C2": {"Vzz_1e21_V_per_m2": 3.12, "asymmetry": 0.1}, "C3": {"Vzz_1e21_V_per_m2": 3.64, "asymmetry": 0.09}, "C4": {"Vzz_1e21_V_per_m2": 3.65, "asymmetry": 0.11}, "C5": {"Vzz_1e21_V_per_m2": 3.22, "asymmetry": 0.07}, "C6": {"Vzz_1e21_V_per_m2": 3.2, "asymmetry": 0.03}, "C7": {"Vzz_1e21_V_per_m2": -2.64, "asymmetry": 0.34}, "C8": {"Vzz_1e21_V_per_m2": 3.27, "asymmetry": 0.2}, "C9": {"Vzz_1e21_V_per_m2": 2.65, "asymmetry": 0.23}, "C10": {"Vzz_1e21_V_per_m2": 3.8, "asymmetry": 0.19}, "C11": {"Vzz_1e21_V_per_m2": 1.0, "asymmetry": 0.66}, "C12": {"Vzz_1e21_V_per_m2": 1.77, "asymmetry": 0.66}, "C13": {"Vzz_1e21_V_per_m2": 3.09, "asymmetry": 0.7}, "C14": {"Vzz_1e21_V_per_m2": -2.46, "asymmetry": 0.15}, "C15": {"Vzz_1e21_V_per_m2": -2.35, "asymmetry": 0.26}, "C16": {"Vzz_1e21_V_per_m2": -3.23, "asymmetry": 0.55}, "H1": {"Vzz_1e21_V_per_m2": 2.86, "asymmetry": 0.06, "isotope": "2H", "quadrupole_coupling_size_MHz": 0.198, "highest_NQR_line_MHz": 0.151}, "H2": {"Vzz_1e21_V_per_m2": 2.85, "asymmetry": 0.04, "isotope": "2H", "quadrupole_coupling_size_MHz": 0.197, "highest_NQR_line_MHz": 0.15}, "H3": {"Vzz_1e21_V_per_m2": 2.86, "asymmetry": 0.05, "isotope": "2H", "quadrupole_coupling_size_MHz": 0.198, "highest_NQR_line_MHz": 0.151}, "H4": {"Vzz_1e21_V_per_m2": 2.85, "asymmetry": 0.05, "isotope": "2H", "quadrupole_coupling_size_MHz": 0.197, "highest_NQR_line_MHz": 0.15}, "H5": {"Vzz_1e21_V_per_m2": 2.81, "asymmetry": 0.04, "isotope": "2H", "quadrupole_coupling_size_MHz": 0.194, "highest_NQR_line_MHz": 0.148}, "H6": {"Vzz_1e21_V_per_m2": 2.97, "asymmetry": 0.1, "isotope": "2H", "quadrupole_coupling_size_MHz": 0.205, "highest_NQR_line_MHz": 0.159}, "H7": {"Vzz_1e21_V_per_m2": 2.92, "asymmetry": 0.06, "isotope": "2H", "quadrupole_coupling_size_MHz": 0.202, "highest_NQR_line_MHz": 0.154}, "H8": {"Vzz_1e21_V_per_m2": 2.72, "asymmetry": 0.06, "isotope": "2H", "quadrupole_coupling_size_MHz": 0.188, "highest_NQR_line_MHz": 0.144}, "H9": {"Vzz_1e21_V_per_m2": 2.89, "asymmetry": 0.07, "isotope": "2H", "quadrupole_coupling_size_MHz": 0.2, "highest_NQR_line_MHz": 0.153}, "H10": {"Vzz_1e21_V_per_m2": 2.8, "asymmetry": 0.06, "isotope": "2H", "quadrupole_coupling_size_MHz": 0.194, "highest_NQR_line_MHz": 0.148}, "H11": {"Vzz_1e21_V_per_m2": 2.83, "asymmetry": 0.06, "isotope": "2H", "quadrupole_coupling_size_MHz": 0.196, "highest_NQR_line_MHz": 0.15}, "H12": {"Vzz_1e21_V_per_m2": 2.74, "asymmetry": 0.07, "isotope": "2H", "quadrupole_coupling_size_MHz": 0.189, "highest_NQR_line_MHz": 0.145}, "O": {"Vzz_1e21_V_per_m2": -13.7, "asymmetry": 0.45, "isotope": "17O", "quadrupole_coupling_size_MHz": 8.51, "highest_NQR_line_MHz": 2.46}, "N1": {"Vzz_1e21_V_per_m2": -7.02, "asymmetry": 0.14, "Vzz_axis": "at 89° to its shortest bond (to C)", "isotope": "14N", "quadrupole_coupling_size_MHz": 3.47, "highest_NQR_line_MHz": 2.73}, "N2": {"Vzz_1e21_V_per_m2": -9.84, "asymmetry": 0.3, "Vzz_axis": "at 59° to its shortest bond (to C)", "isotope": "14N", "quadrupole_coupling_size_MHz": 4.86, "highest_NQR_line_MHz": 4.01}, "S": {"Vzz_1e21_V_per_m2": -23.8, "asymmetry": 0.78, "isotope": "33S", "quadrupole_coupling_size_MHz": 39.9, "highest_NQR_line_MHz": 21.9}}}, "structure": {"cell": {"a": 7.021, "b": 9.158, "c": 10.39, "alpha": 76.19, "beta": 80.57, "gamma": 88.24}, "sites": [["C", "2i", -0.0063, 0.1036, 0.3387], ["C", "2i", 0.0534, 0.3958, 0.1835], ["C", "2i", 0.0941, 0.2897, 0.6536], ["C", "2i", 0.1291, 0.6498, 0.7456], ["C", "2i", 0.1589, 0.7964, 0.6684], ["C", "2i", 0.1775, 0.3419, 0.5201], ["C", "2i", 0.1777, 0.1515, 0.2706], ["C", "2i", 0.2087, 0.2976, 0.192], ["C", "2i", 0.2138, 0.243, 0.7492], ["C", "2i", 0.2378, 0.8556, -0.0026], ["C", "2i", 0.2437, 0.953, 0.0824], ["C", "2i", 0.3357, 0.7227, 0.0139], ["C", "2i", 0.3777, 0.3462, 0.4878], ["C", "2i", 0.3552, 0.9159, 0.1826], ["C", "2i", 0.4117, 0.2533, 0.7054], ["C", "2i", 0.4522, 0.6802, 0.1166], ["H", "2i", 0.0282, 1.0108, 0.602], ["H", "2i", 0.0617, 0.7141, 0.3176], ["H", "2i", 0.0763, 0.5096, 0.1223], ["H", "2i", 0.0893, 0.3793, 0.4424], ["H", "2i", 0.1546, 0.8868, 0.9156], ["H", "2i", 0.1645, 0.0569, 0.0706], ["H", "2i", 0.1568, 0.2032, 0.8548], ["H", "2i", 0.2471, 0.5708, 0.7519], ["H", "2i", 0.3, 0.8325, 0.612], ["H", "2i", 0.3312, 0.6452, 0.9505], ["H", "2i", 0.3514, 0.3357, 0.14], ["H", "2i", 0.4471, 0.3882, 0.3844], ["O", "2i", 0.456, 0.4374, 0.8585], ["N", "2i", 0.4608, 0.7865, 0.196], ["N", "2i", 0.4948, 0.3038, 0.5792], ["S", "2i", 0.3735, 0.0263, 0.297]], "relaxed_in": "r²SCAN+rVV10", "starting_structure": "a measured one from the Crystallography Open Database"}, "ground_state": {"method": "r²SCAN+rVV10", "program": "dft", "energy_above_hull_meV_per_atom": 235, "magnetic_order": "none"}, "notes_on_the_results": {"notes": ["By Löwdin's projections, N1's p orbital along the axis of Vzz holds 1.52 electrons, and the two across it 1.19 each on average; N2's p orbital along the axis of Vzz holds 1.62 electrons, and the two across it 1.13 each on average. These counts move charge from anions to cations, so they compare only between sites with like neighbours, and to about 0.03 electron. In our tests such counts followed large changes of a gradient, but not always those of about 10%.", "The remaining notes are on the crystal's structure and ground state.", "Its volume ends 5% smaller than in the measured structure from which it began. The calculation leaves out thermal and zero-point expansion."]}, "run_times": {"this_property": ["r²SCAN+rVV10 single point with electric field gradients (64 atoms, 72 k-points): 17 s on 16 vCPUs (AMD EPYC).", "r²SCAN+rVV10 single point (64 atoms, 72 k-points): 71 s on 16 vCPUs (Intel Xeon).", "Together these used 23 vCPU-minutes."]}}